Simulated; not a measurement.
{"material": "amorphous Si₅₀Al₃₂Li₁₈ oxide", "family": "silicate glasses and oxynitrides", "design": {"base": "Si", "second": "Al", "second_percent": 32, "third": "Li", "third_percent": 18, "fourth": null, "fourth_percent": 0, "nitrogen": 0}, "nominal_atomic_percent": {"Al": 12.45, "Li": 7.0, "O": 61.09, "Si": 19.46}, "method": "The learned potential PET-MAD-S 1.6 cooled 6 melts of about 103 atoms (starting temperature 4000 to 4400 K) at 110 to 120 K/ps, with its pressure corrected to DFT's, to 45% of their starting temperature, and then to 300 K in a few ps. r²SCAN+rVV10 then relaxed each glass's atoms and volume at 0 K. Springs kept the hot anions from pairing. So fast a quench leaves more disorder than a real glass has, and the composition may really crystallise or unmix. VASP then calculated the cells in r²SCAN+rVV10 at one k-point, without spin. A cell counts as relaxed if no force is over 0.15 eV/Å. A learned potential proposes how the ions follow a strain or a field, and directions in which it slides are pinned. That can leave one cell's modulus a fifth too high. The moduli are Voigt's averages, an upper bound. Neighbours are counted within 1.32 times the cation's usual distance to its three nearest anions, and their means are over the cations. The mean bond length averages each kind of bond's median. The formation energy is from the elements' crystals and molecules, whose runs had their own cutoff and k-meshes, with no correction. The electrons' responses are plain r²SCAN's. The spectrum is of independent electrons on a finer mesh, with the empty bands raised by HSE06's shift. Tauc's line is fitted where α is 30,000 to 200,000 per cm, and no gap is given where it ends well below the cells' lowest transitions. The index is at 633 nm, from ε∞ in a finite field, with that spectrum's dispersion.", "check_against_measurements": {"summary": "Against measurements on dense films and bulk glasses of oxides and oxynitrides, this method's mean error, and its root-mean-square error in a change, were: density 1% low and 5% (45 cases); Young's modulus 18% low and 21% (29 cases); index 1% high and 3% (34 cases); dielectric constant κ 3% low and 37% (76 cases); Tauc gap 13% low and 23% (31 cases, and 1 with no value). Over amorphous materials of all sorts, they were 1% high and 2% for 50 bond lengths, and 1% high and 13% for 53 coordination numbers. No formation energy or thermal conductivity was compared.", "properties": {"density": {"bar": "met", "least_change_taken_as_resolved": "12%"}, "Young's modulus": {"bar": "missed, with an error in a change of 21% (23% among films), against a bar of 11% and 64% for predicting no change", "least_change_taken_as_resolved": "26%"}, "refractive index": {"bar": "missed, with an error in a change of 4.1% among films, against a bar of 3.5% and 19% for predicting no change", "least_change_taken_as_resolved": "7%"}, "dielectric constant κ": {"bar": "missed, with an error in a change of 37% (45% among films), against a bar of 15% and 90% for predicting no change", "least_change_taken_as_resolved": "45%"}, "Tauc gap": {"bar": "missed, with an error in a change of 23%, against a bar of 9% and 39% for predicting no change", "least_change_taken_as_resolved": "26%"}, "mean bond length": {"bar": "missed, with an error in a change of 2.7% among films, against a bar of 2% and 22% for predicting no change", "least_change_taken_as_resolved": "4%"}, "mean coordination number": {"bar": "missed, with an error in a change of 13% (15% among films), against a bar of 10% and 69% for predicting no change", "least_change_taken_as_resolved": "17%"}}}, "density_g_per_cm3": {"mean": 2.426, "standard_error": 0.068, "cells": 6}, "youngs_modulus_gpa": {"mean": 75.28, "standard_error": 4.225, "cells": 6}, "refractive_index": {"mean": 1.511, "standard_error": 0.017, "cells": 4}, "static_dielectric_constant": {"mean": 5.156, "standard_error": 0.248, "cells": 4}, "tauc_gap_ev": {"mean": 6.542, "standard_error": 0.054, "cells": 4}, "mean_coordination": {"mean": 4.021, "standard_error": 0.033, "cells": 6}, "mean_bond_length_angstrom": {"mean": 1.74, "standard_error": 0.004, "cells": 6}, "formation_energy_ev_per_atom": {"mean": -2.983, "standard_error": 0.006, "cells": 6}, "reuss_lower_bound_on_youngs_modulus_gpa": 66.127, "neighbours": {"Al": {"O": {"number": 4.117, "median_distance_angstrom": 1.76}}, "Li": {"O": {"number": 3.86, "median_distance_angstrom": 2.039}}, "O": {"Al": {"number": 0.841, "median_distance_angstrom": 1.76}, "Li": {"number": 0.44, "median_distance_angstrom": 2.039}, "Si": {"number": 1.279, "median_distance_angstrom": 1.625}}, "Si": {"O": {"number": 4.017, "median_distance_angstrom": 1.625}}}, "spectrum": {"note": "Near and below the gap it includes the defect states that so fast a quench leaves.", "photon_energy_ev": [5.5, 6.0, 6.5, 7.0, 7.5, 8.0, 8.5, 9.0, 9.5], "epsilon_2": [0.0, 0.002, 0.017, 0.053, 0.141, 0.285, 0.472, 0.659, 0.895]}, "notes_on_the_results": {"remarks": ["HSE06's highest filled and lowest empty levels at Γ, which may be a defect's, lie 5.76, 6.31, 6.16, 5.76 eV apart in the cells. It puts the six levels on each side of the gap 1.14 eV further apart, on average, than r²SCAN does.", "Tauc's line is fitted to the cells' mean r²SCAN spectrum of independent electrons, raised by that much, where α is 30,000 to 200,000 cm⁻¹. α first reaches 10,000 cm⁻¹ at 6.95 eV and 100,000 cm⁻¹ at 8.40 eV.", "The cells' own indices are 1.548, 1.486, 1.532, 1.478, and those cells' mean density is 2.353 g/cm³."]}, "run_times": ["melt and quench on the learned potential PET-MAD-S 1.6 (with VASP's single points, to correct its pressure), 6 runs (102 to 103 atoms): 5,488 to 5,914 s each on 4 vCPUs (AMD EPYC).", "r²SCAN+rVV10 relaxation in VASP, 6 runs (102 to 103 atoms): 205 to 929 s each on 16 vCPUs (AMD EPYC, Intel Xeon).", "r²SCAN response to a field in VASP, 4 runs (102 to 103 atoms): 706 to 1,368 s each on 16 vCPUs (AMD EPYC).", "r²SCAN+rVV10 force constants in VASP, 4 runs (102 to 103 atoms): 566 to 777 s each on 16 vCPUs (AMD EPYC).", "r²SCAN+rVV10 elastic constants in VASP, 6 runs (102 to 103 atoms): 609 to 1,284 s each on 16 vCPUs (AMD EPYC, Intel Xeon).", "HSE06 levels in VASP, 4 runs (102 to 103 atoms): 101 to 231 s each on 16 vCPUs (AMD EPYC, Intel Xeon).", "r²SCAN optical spectrum in VASP, 4 runs (102 to 103 atoms): 498 to 847 s each on 16 vCPUs (AMD EPYC, Intel Xeon).", "r²SCAN response to a field in VASP (again, by damped steps, as the Born charges had missed their sum rule) (103 atoms): 2,486 s on 16 vCPUs (AMD EPYC)."]}